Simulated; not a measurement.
{"formula": "Y2Sc2Ge2O", "space_group": "I4/mmm", "property": "relaxed structure and formation energy", "method": {"name": "r²SCAN", "program": "dft", "known_error": "On alloys and other crystals with few anions or none in our tests, it missed measured formation enthalpies by 0.05 eV per atom and volumes by 1.5% on average. Its competing phases and elements may have used one too. Put on one zero, their energies agreed within 0.13 meV per atom in nine of ten, but about one magnetic run in fifty ended in another state."}, "notes": ["A learned potential took the relaxation's first steps, and DFT finished it. No distortion of lower symmetry was looked for, except any that an order of spins or orbitals brings, so the crystal may be unstable against one.", "The hull is built from a list of measured and predicted phases of these elements, in the same method. Most of those were relaxed by a learned potential and then loosely by DFT, which in a few left the potential's cell as it was.", "In our tests the cohesive energies of 22 transition metals missed by 0.4 eV per atom on average, and a compound carries its elements' errors in proportion.", "The states at the Fermi level are averaged over about 0.1 eV.", "Our list of phases has no other structure of this formula, so none was compared.", "r²SCAN can give a metal moments that are too large, or that the real one lacks, and can choose the wrong order."], "structure": {"cell": {"a": 4.226, "c": 15.543}, "sites": [["Y", "4e", 0, 0, 0.1742], ["Sc", "4c", 0, 0.5, 0], ["Ge", "4e", 0, 0, 0.37], ["O", "2a", 0, 0, 0]], "relaxed_in": "r²SCAN", "before_relaxation": {"source": "a guess, made by putting other elements into another crystal's structure, and relaxing or resizing it with learned potentials", "space_group": "I4/mmm", "cell": {"a": 4.262, "c": 15.418}, "sites": [["Y", "4e", 0, 0, 0.1717], ["Sc", "4c", 0, 0.5, 0], ["Ge", "4e", 0, 0, 0.3692], ["O", "2a", 0, 0, 0]]}}, "values": {"formation_energy_eV_per_atom": -1.649, "energy_above_hull_meV_per_atom": 0, "cohesive_energy_eV_per_atom": 5.49, "band_gap_eV": 0.0, "states_at_fermi_level_per_eV_per_atom": 0.35, "unenhanced_sommerfeld_coefficient_mJ_per_K2_per_mol_of_atoms": 0.83, "density_g_per_cm3": 5.13, "volume_Å3_per_atom": 19.82, "magnetic_order": "ferromagnetic", "kind_of_order_is_decided_in_this_method": true, "net_moment_μB_per_formula_unit": 1.63, "dimensions_of_bonding": 3, "is_polar": false, "nearest_neighbours_Å": {"Sc–O": 2.11, "Y–O": 2.71, "Sc–Ge": 2.92}, "neighbours": {"Y": "1 O at 2.71 Å, 5 Ge (1 at 3.04 and 4 at 3.07 Å) and 4 Sc at 3.43 Å", "Sc": "2 O at 2.11 Å (180° apart), 4 Ge at 2.92 Å, 4 Sc at 2.99 Å and 4 Y at 3.43 Å", "Ge": "4 Sc at 2.92 Å and 5 Y (1 at 3.04 and 4 at 3.07 Å)", "O": "4 Sc at 2.11 Å and 2 Y at 2.71 Å [OSc₄Y₂ octahedron, uneven bonds]"}, "shortest_distances_of_other_pairs_Å": {"Y–Y": 3.8}, "lowest_mixture_of_other_formulas": [{"formula": "Sc5Ge3", "space_group": "P6_3/mcm", "share_of_atoms": 0.419, "formation_energy_eV_per_atom": -0.919, "structure_is_from": "the Materials Project"}, {"formula": "Y5Ge3", "space_group": "P6_3/mcm", "share_of_atoms": 0.343, "formation_energy_eV_per_atom": -0.927, "structure_is_from": "the Materials Project"}, {"formula": "Y3ScO6", "space_group": "R-3", "share_of_atoms": 0.238, "formation_energy_eV_per_atom": -3.873, "structure_is_by_analogy": true}], "energy_above_that_mixture_meV_per_atom": -24}, "notes_on_the_results": {"notes": ["The formation energy is relative to hcp Y (ferromagnetic in r²SCAN, unlike the real metal; the moments lower that metal by about 40 meV per Y atom), hcp Sc (ferromagnetic in r²SCAN, unlike the real metal; the moments lower that metal by about 40 meV per Sc atom), diamond Ge and O₂ molecules.", "The relaxed crystal is itself among the listed phases, one built by analogy with a form of La₂Sc₂Ge₂O."]}, "run_times": {"relaxation_and_ground_state": ["The learned potential PET-MAD, first guess at the structure, which DFT may not use (7 atoms): 11 s on 4 vCPUs (AMD EPYC).", "r²SCAN single point, 11 runs: from 8 s (7 atoms, 243 k-points, light settings) to 29 s (7 atoms, 243 k-points, spin-polarised, light settings) on 4 vCPUs (AMD EPYC), summing to 3.2 min.", "r²SCAN single point, 4 runs (spin-polarised, light settings): from 13 s to 26 s (both of those: 14 atoms, 144 k-points) on 16 vCPUs (AMD EPYC), summing to 77 s.", "r²SCAN relaxation, 4 runs (spin-polarised): from 18 s (7 atoms, 288 k-points, 5 steps) to 50 s (28 atoms, 196 k-points, 5 steps) on 16 vCPUs (AMD EPYC), summing to 2.2 min.", "r²SCAN single point with band energies (7 atoms, 784 k-points, bands at 172 k-points, spin-polarised): 16 s on 16 vCPUs (AMD EPYC).", "Together these used 74 vCPU-minutes."]}}